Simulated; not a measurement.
{"formula": "LiCrGe2O6", "space_group": "P2_1/c", "property": "relaxed structure and ground state", "method": {"name": "SCAN", "program": "VASP 6.6.1", "in_general": "The crystal is relaxed with density functional theory in VASP, a plane-wave PAW code, using SCAN, a meta-GGA functional, with spin. DFT starts from a learned potential's guess (PET-MAD or PET-OMat) where that lies near the starting structure, and from the starting structure too where the guess goes far. A few collinear magnetic orders are tried wherever a moment survives, and the relaxation keeps the starting symmetry unless such an order lowers it. All this is at 0 K, for perfectly ordered crystals, without zero-point energy, spin–orbit coupling, a Hubbard U or long-range dispersion forces. VASP gives the energies, forces and stresses, and our own optimiser moves the atoms and the cell, with the stress corrected for the finite cutoff."}, "caution": "Some of these results are doubtful; see the notes after them.", "structure": {"cell": {"a": 9.53, "b": 8.729, "c": 5.337, "beta": 103.06}, "sites": [["Li", "4e", 0.2437, 0.0101, 0.4592], ["Cr", "4e", 0.2486, 0.6594, 0.459], ["Ge", "4e", 0.0547, 0.1586, 0.8266], ["Ge", "4e", 0.453, 0.1558, 0.2286], ["O", "4e", 0.113, 0.1854, 0.1627], ["O", "4e", 0.1331, 0.5053, 0.2424], ["O", "4e", 0.1364, 0.6683, 0.7392], ["O", "4e", 0.3569, 0.667, 0.1814], ["O", "4e", 0.3813, 0.2067, 0.4949], ["O", "4e", 0.3853, 0.5263, 0.6703]], "relaxed_in": "SCAN", "starting_structure": "a measured one from the Crystallography Open Database", "before_relaxation": {"space_group": "P2_1/c", "cell": {"a": 9.52, "b": 8.719, "c": 5.341, "beta": 103.15}, "sites": [["Li", "4e", 0.2429, 0.0141, 0.4639], ["Cr", "4e", 0.2487, 0.6599, 0.4614], ["Ge", "4e", 0.0542, 0.1584, 0.8246], ["Ge", "4e", 0.4532, 0.1556, 0.2266], ["O", "4e", 0.1129, 0.1891, 0.1577], ["O", "4e", 0.1308, 0.5072, 0.2447], ["O", "4e", 0.1359, 0.6679, 0.7409], ["O", "4e", 0.3573, 0.6675, 0.1841], ["O", "4e", 0.3824, 0.2094, 0.4903], ["O", "4e", 0.3858, 0.5259, 0.6688]]}}, "values": {"volume_Å3_per_atom": 10.81, "density_g_per_cm3": 4.61, "formation_energy_eV_per_atom": -2.074, "band_gap_eV": 2.92, "least_direct_gap_eV": 3.04, "magnetic_order": "ferromagnetic", "net_spin_moment_μB_per_formula_unit": 3.0, "largest_atomic_spin_moment_μB": 2.36}, "measured": ["Measured at 295 K: a = 9.520 Å, b = 8.719 Å, c = 5.341 Å and β = 103.15° (Redhammer et al., Acta Crystallographica C, 2008; COD 2016855). The relaxed volume is 0.2% larger. In the measured cell, the relaxed fractional coordinates put every atom within 0.05 Å of its measured place."], "notes_on_the_results": {"notes": ["Relaxed LiCrGe₂O₆: space group P2_1/c, 40 atoms in the primitive cell, 10.81 Å³ per atom, 4.61 g/cm³", "Neighbours: Li has 6 O at 2.03 to 2.35 Å [LiO₆ octahedron, uneven bonds, angles 74 to 113°]. Cr has 6 O at 1.91 to 2.05 Å [CrO₆ octahedron, angles 80 to 99°]. Ge1 and Ge2 have 4 O at 1.72 to 1.78 Å [GeO₄ tetrahedron, angles 100 to 118°]. O1 and O5 have 2 Ge at 1.75 to 1.77 Å (123 to 126° apart) and 1 Li at 2.14 to 2.35 Å. O2 has 1 Ge at 1.72 Å, 1 Cr at 1.94 Å and 1 Li at 2.03 Å. O3 and O4 have 1 Ge at 1.77 to 1.78 Å, 2 Cr at 1.99 to 2.05 Å and 1 Li at 2.08 to 2.09 Å. O6 has 1 Ge at 1.72 Å, 1 Cr at 1.91 Å (Ge–O–Cr 148°) and 1 Li at 2.29 Å. The shortest Li–Ge distance is 2.87 Å, Li–Cr 3.04 Å, Cr–Cr 3.10 Å, Ge–Ge 3.11 Å and Cr–Ge 3.22 Å.", "Formation energy: −2.074 eV per atom, from bcc Li (space group Im-3m), antiferromagnetic bcc Cr (space group Im-3m), Ge (space group Fd-3m) and O₂ molecules.", "Magnetism: undecided, since the lowest states are too close to rank with confidence. One has opposed spins and no net moment, and the results here are for another, which is ferromagnetic, with a net moment of 3.00 μB per formula unit (μ₀M = 0.323 T). The moments within atomic spheres, whose radii are about 0.4 of each atom's shortest bond and so grow with it, are Cr 2.36 μB.", "No state is clearly lower than this one, of those found from 13 collinear starts. On the structure relaxed from parallel spins, rougher runs with fewer k-points give the states these energies in meV per Cr, by the share of Cr–Cr pairs that are opposed: half at 3.10 Å, none at 5.47 Å and all at 5.60 Å, −5.7; half at 3.10 Å, all at 5.47 Å and none at 5.60 Å, −4.8; half at 3.10 Å, all at 5.47 Å and all at 5.60 Å, −1.4; half at 3.10 Å, none at 5.47 Å and none at 5.60 Å, −0.6; all at 3.10 Å, all at 5.47 Å and all at 5.60 Å, 0.0; parallel, 0. With each relaxed and with the full k-points, the best other state lies 1.0 meV per Cr lower. That is within these runs' error, and here parallel spins are shown. The gap depends on the order: in SCAN and on the same k-points, the other state, with opposed spins and no net moment, has a gap that is 0.09 eV wider. The list leaves out further states, from −0.5 up.", "Band gap (SCAN): 2.92 eV, from the top of the valence bands at a point near k = (0.5, 0.42, 0) in the majority spin to the bottom of the conduction bands at Γ in the other. The least direct gap within one spin is 3.04 eV, at Γ. Here k is in the reciprocal axes of the conventional cell."]}, "run_times": {"this_calculation": ["VASP, SCAN single point, 15 runs (spin-polarised): from 8.2 min (40 atoms, 12 k-points, light settings) to 80 min (80 atoms, 6 k-points, light settings) on 16 vCPUs, summing to 6.4 h.", "VASP, SCAN single point (40 atoms, 12 k-points, light settings): 13 min on 4 vCPUs (Intel Xeon).", "VASP, SCAN single point, 3 runs (80 atoms, 3×3×3 k-mesh, spin-polarised): 84 min to 5.7 h each on 32 vCPUs, summing to 9.2 h.", "The learned potential PET-OMat, finite-difference Hessian to precondition DFT's relaxation, 2 runs: 13 s (40 atoms) and 29 s (80 atoms) on 4 vCPUs (Intel Xeon).", "VASP, SCAN relaxation, 3 runs (spin-polarised): from 40 min (40 atoms, 16 k-points, 4 steps) to 4.6 h (80 atoms, 8 k-points, 5 steps) on 32 vCPUs (AMD EPYC), summing to 7.3 h.", "VASP, SCAN single point with band energies (40 atoms, 54 k-points, bands at 87 k-points, spin-polarised): 2.3 h on 32 vCPUs (Intel Xeon).", "Together these used 705 vCPU-hours."]}}